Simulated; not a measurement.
{"formula": "Sc4CoPd2", "space_group": "R-3m", "property": "electric field gradients and quadrupole couplings", "method": {"name": "r²SCAN", "program": "our DFT code", "known_error": "In our tests on 74 crystals, none a known magnet or with a U, 83 quadrupole couplings lay typically 10% from the measured ones, but small ones can be far off, and in four salts with nearly degenerate d orbitals Fe's Mössbauer splittings were mostly 1.6 to 3 times too large."}, "notes": ["The gradients are for atoms at rest. Vzz is the tensor's principal value of largest size. A coupling is the size of eQVzz/h, for the isotope's tabulated quadrupole moment Q (Stone, IAEA, INDC(NDS)-0833, 2021). A site's number counts its element's sites in the structure's order.", "The gradient at Pd is what is left of large parts that cancel. In our repeats of gradients over 0.3 × 10²¹ V/m² that passed our other checks, our DFT code's and VASP's sizes differed by over a quarter at 3 of 36 sites of Pd and 12 of 55 of Pt.", "The gradients are those of the magnetic state, whose order, uneven filling of the orbitals or slight distortion can give a site a gradient or an asymmetry that the structure's symmetry forbids. Where it makes a site's atoms differ, the largest is given. An NQR line leaves out the hyperfine field of that order, which would split it.", "The remaining notes are on the crystal's structure and ground state.", "r²SCAN puts the magnetic metals Cr, Fe and Co too low in energy beside many of their compounds, so one that has been made can seem unstable, most of all where that element is among its competing phases.", "A non-collinear magnetic order, of which none was calculated, may be lower.", "r²SCAN can give a metal moments that are too large, or that the real one lacks, and can choose the wrong order."], "caution": "Some of these results are doubtful; see the notes after them.", "structure": {"cell": {"a": 4.555, "c": 22.385}, "sites": [["Sc", "6c", 0, 0, 0.1235], ["Sc", "6c", 0, 0, 0.3745], ["Co", "3a", 0, 0, 0], ["Pd", "6c", 0, 0, 0.2519]], "relaxed_in": "r²SCAN", "starting_structure": "a guess, made by putting other elements into a known structure and scaling its cell"}, "values": {"sites": {"Sc1": {"Vzz_1e21_V_per_m2": -2.64, "asymmetry": 0.01, "Vzz_axis": "along c (along its bonds to Co and Pd)", "isotope": "45Sc", "quadrupole_coupling_size_MHz": 14.1, "highest_NQR_line_MHz": 3.01}, "Sc2": {"Vzz_1e21_V_per_m2": 2.65, "asymmetry": 0.02, "Vzz_axis": "along c (towards a neighbouring Pd)", "isotope": "45Sc", "quadrupole_coupling_size_MHz": 14.1, "highest_NQR_line_MHz": 3.02}, "Co": {"Vzz_1e21_V_per_m2": 1.07, "asymmetry": 0.2, "isotope": "59Co", "quadrupole_coupling_size_MHz": 10.9, "highest_NQR_line_MHz": 2.32}, "Pd": {"Vzz_1e21_V_per_m2": -1.92, "asymmetry": 0.07, "isotope": "105Pd", "quadrupole_coupling_size_MHz": 30.6, "highest_NQR_line_MHz": 9.16}}}, "ground_state": {"method": "r²SCAN", "program": "our DFT code", "energy_above_hull_meV_per_atom": 91, "magnetic_order": "antiferromagnetic"}, "notes_on_the_results": {"notes": ["At Co and Pd, a coarser mesh of k-points may change the gradient by up to a quarter, or by 0.04 × 10²¹ V/m² where it is small."]}, "run_times": {"this_property": ["Our DFT code, r²SCAN single point with electric field gradients, 2 runs (14 atoms, spin-polarised): 43 s (336 k-points) and 48 s (686 k-points) on 16 vCPUs (AMD EPYC)."]}}